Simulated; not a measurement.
{"formula": "RbAgLa2Br8", "space_group": "P2/m", "property": "spin–orbit splittings at the band edges", "method": {"name": "r²SCAN with spin–orbit coupling", "program": "dft", "known_error": "In our tests on 11 semiconductors with no atom heavier than tellurium, r²SCAN's split-off energies were typically 5% under the measured ones (in Carrier and Wei, arXiv:cond-mat/0403409), while its gaps are usually too narrow, and its spin splittings have had only one test against measurement (Sakano et al., arXiv:1205.3005)."}, "notes": ["The bands, and so the gap, were made self-consistent with spin–orbit coupling, with no atom moved.", "The crystal has an inversion, which with time reversal keeps every level twofold, so no band's spins are split.", "Coordinates of k are in the reciprocal axes of the conventional cell.", "The remaining notes are on the crystal's structure and ground state.", "r²SCAN+rVV10 puts Cu's and Ag's filled d levels too high, so such a compound's gap is typically 1 to 2 eV too narrow, and can close."], "values": {"r²SCAN_gap_without_the_coupling_eV": 2.94, "r²SCAN_gap_with_the_coupling_eV": 2.91, "valence_top_at": "Γ", "conduction_bottom_at": "zone-boundary point k = (0.5, 0.5, −0.5)", "valence_spin_splitting_meV": 0, "valence_spin_splitting_coefficient_α_eV_Å": 0, "conduction_spin_splitting_meV": 0, "conduction_spin_splitting_coefficient_α_eV_Å": 0}, "structure": {"cell": {"a": 6.906, "b": 9.128, "c": 6.931, "beta": 93.95}, "sites": [["Rb", "1a", 0, 0, 0], ["Ag", "1b", 0, 0.5, 0], ["La", "2l", 0.5, 0.2594, 0.5], ["Br", "2m", 0.2648, 0, 0.6148], ["Br", "2n", 0.2565, 0.5, 0.6444], ["Br", "4o", 0.2602, 0.2851, 0.1444]], "relaxed_in": "r²SCAN+rVV10", "starting_structure": "a calculated one from the Alexandria database"}, "ground_state": {"method": "r²SCAN+rVV10", "program": "dft", "energy_above_hull_meV_per_atom": 119, "magnetic_order": "none"}, "notes_on_the_results": {"notes": ["Without the coupling, neither edge is a threefold level that lies clear of the other bands, so no split-off energy is given."]}, "run_times": {"this_property": ["r²SCAN single point, 2 runs (12 atoms): 13 s (24 k-points) and 29 s (96 k-points) on 4 vCPUs (Intel Xeon).", "r²SCAN single point with band energies (12 atoms, 24 k-points, bands at 81 k-points): 7 s on 16 vCPUs (AMD EPYC).", "r²SCAN single point with band energies (12 atoms, 24 k-points, bands at 20 k-points): 21 s on 4 vCPUs (Intel Xeon).", "r²SCAN+SOC single point with band energies (12 atoms, 24 k-points, with a search for the band edges over many further k-points): 22 s on 16 vCPUs (Intel Xeon).", "Together these used 12 vCPU-minutes."]}}